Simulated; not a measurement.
{"material": "amorphous SiO₂/largely crystalline HfO₂ with an oxide layer of Al", "family": "dipole layers between amorphous silica and largely crystalline hafnia", "design": {"dopant": "Al", "codopant": null, "share": 50}, "added_cations_1e14_per_cm2": {"Al": 7.26}, "method": "Learned potentials made this structure. NEP89 quenched the two films, and PET-MAD relaxed them, and then, with every mass set to 25 u, melted the middle of the stack at 5000 K, held it at 3200 K for 4.5 ps, cooled it to 1400 K in 9 ps and then to 100 K, and relaxed it. r²SCAN at 500 eV (PAW, Γ point, dipole correction) then relaxed it for up to 12 steps, towards 0.12 eV/Å. Atoms tagged 0 stayed where the potentials put them, and those tagged 2 moved as one body. The undoped stacks' and crystalline oxides' values were calculated beforehand in the DFT code, with the same PAW files. A threshold shift is the vacuum step of a blank, which is the same stack with a layer of HfO₂, less this stack's.", "check_against_measurements": "This method missed its check: for six elements, differences between mean shifts were 0.32 V off, where 0.25 was allowed and predicting no change gives 0.44. That supports a large change's direction, and not its size. The other quantities are unchecked. Measured with Al alone, in other stacks: +40 mV for each 10¹⁴/cm² (Suarez-Segovia et al., IEEE Electron Device Letters), and +0.12 V for 0.56 nm of its oxide (Zheng et al., IEEE Transactions on Electron Devices, 2022).", "limits": "There is no silicon channel, gate metal or fixed charge, and the layer was put at the interface by hand. The potentials have no explicit long-range electrostatics. PET-MAD's energies favour large dipoles more than r²SCAN's do, so it probably exaggerates differences between layers. The slab's free faces can set its gap. The melt's height is fixed by an assumed volume for each oxide, which the added thickness mostly repeats.", "note": "This is one small glass. Its step scatters from glass to glass by 0.6 to 1.2 V, depending on the layer, so only the mean of many is a prediction. A state's shares are as the DFT code divides it among the atoms, and another division would give other shares.", "zero_of_the_shifts": "The blank only adds HfO₂ to HfO₂, which should shift nothing, yet its vacuum step lies 0.26 ± 0.05 V from that of the stack with no layer, for an unknown cause. So the zero of these shifts is unsure by about that much, and those from the blank were mostly more negative than the measured ones.", "threshold_shift_of_all_cells_V": {"mean": 0.183, "standard_error": 0.08, "cells": 128, "mean_from_the_stack_with_no_layer": 0.448}, "r2SCAN": {"vacuum_step_hafnia_less_silica_eV": -2.311, "slab_gap_eV": 4.202, "highest_filled_state_shares": {"Si": 0.02, "O": 0.96, "Hf": 0.01, "Al": 0.02}, "lowest_empty_state_shares": {"Si": 0.0, "O": 0.4, "Hf": 0.6, "Al": 0.0}, "threshold_shift_V": 0.617, "largest_force_left_eV_per_angstrom": 0.087, "dopants": {"Al": {"effective_coordination_number": 4.09, "oxygen_bond_angstrom": 1.784, "share_of_its_oxygens_on_Si": 0.5, "share_of_its_oxygens_on_Hf": 0.64}}, "Si_O_Si_bridges": 39, "oxygens_on_one_Si": 18, "O_O_bonds": 0}, "structure_from_the_learned_potentials": {"cell_angstrom": [10.5, 10.5, 29.0], "elements": "Si O O O O O Si O O O O O Si Si O Si O O O Si O O O Si O Si Si Si O O Si Si O Si Si Si O O O Si Si O Si O O Si O O O O O Si O Si O O O O Si O Si O Si O O O O O O O O O O O O O O O Hf Hf O O O O O Hf Hf Hf Hf O O O O O O O Hf O Hf Hf O Hf O Hf Hf O O O O O Hf O O O O O O Hf O O O Hf O O Hf Hf O Hf O O Hf O Hf Hf O Hf O O O O O O Hf Hf Al Al O O O Al O O O Al Al O O O Al O Al Al O O", "tags": "11011111001111111000010010000111011000100000100000101010101000101110011111122212122121211121221121222221222111211212211212111112221221221112221111111111111111111111", "positions_angstrom": [[0.238, 3.351, 11.183], [10.472, 5.105, 14.397], [5.498, 1.942, 8.008], [5.45, 7.14, 11.638], [9.852, 4.562, 10.611], [3.601, 8.007, 9.937], [2.525, 6.868, 9.63], [2.421, 0.592, 12.29], [8.62, 5.064, 6.909], [3.021, 6.167, 8.215], [4.796, 1.748, 12.231], [8.535, 0.075, 15.098], [4.956, 8.38, 10.717], [7.876, 3.634, 16.757], [4.498, 4.707, 11.853], [1.93, 8.703, 15.402], [7.028, 4.88, 11.264], [2.45, 4.68, 6.006], [6.457, 4.384, 8.237], [3.416, 8.642, 6.47], [3.221, 0.674, 7.648], [8.283, 6.057, 9.388], [1.993, 8.897, 7.266], [6.089, 3.212, 7.186], [1.391, 2.532, 14.38], [8.752, 9.887, 7.531], [2.376, 6.126, 6.7], [6.188, 8.374, 8.02], [5.011, 3.895, 6.183], [3.694, 1.358, 10.042], [2.874, 4.766, 11.934], [3.836, 0.692, 11.525], [9.232, 0.253, 6.231], [8.516, 5.472, 10.877], [0.023, 3.436, 14.199], [0.744, 7.982, 7.792], [3.233, 3.182, 8.001], [9.786, 8.64, 7.703], [1.074, 7.54, 9.325], [7.53, 5.58, 8.024], [8.826, 3.444, 6.81], [0.48, 1.343, 7.849], [0.002, 1.269, 6.289], [3.533, 9.895, 5.439], [2.401, 5.992, 10.985], [3.462, 3.5, 6.402], [7.404, 2.807, 6.338], [4.726, 8.61, 7.403], [8.807, 0.345, 8.85], [3.287, 2.171, 5.495], [6.454, 5.831, 13.623], [3.953, 1.818, 8.55], [5.191, 0.483, 14.517], [2.821, 0.724, 6.042], [10.089, 3.147, 12.653], [9.991, 2.781, 5.882], [4.62, 5.318, 15.799], [9.069, 2.975, 8.352], [5.841, 5.618, 12.108], [6.768, 6.92, 7.602], [9.789, 1.638, 8.909], [0.836, 6.633, 6.862], [5.631, 1.733, 13.61], [7.237, 9.408, 7.357], [4.609, 9.75, 11.487], [10.445, 1.999, 10.339], [7.679, 4.878, 15.682], [3.229, 7.18, 5.788], [1.272, 0.677, 5.528], [8.837, 6.39, 12.18], [9.299, 2.764, 14.964], [6.125, 8.612, 9.613], [1.246, 0.448, 18.316], [8.81, 5.304, 19.896], [9.347, 1.84, 19.778], [10.031, 5.351, 23.512], [1.974, 5.357, 23.551], [7.542, 3.608, 21.743], [2.718, 1.854, 18.12], [0.826, 0.101, 23.132], [8.555, 6.997, 18.069], [10.069, 3.6, 21.554], [1.975, 8.85, 23.551], [6.055, 6.706, 17.758], [4.776, 5.363, 23.493], [9.94, 10.448, 19.289], [3.407, 8.855, 22.016], [10.089, 3.696, 19.308], [2.458, 5.214, 18.144], [3.654, 8.876, 19.917], [4.777, 1.862, 23.494], [0.8, 8.71, 19.382], [10.068, 7.102, 21.555], [4.817, 7.107, 21.534], [8.606, 10.114, 17.751], [6.208, 1.799, 19.395], [8.659, 5.358, 22.039], [3.233, 7.122, 18.076], [8.659, 1.858, 22.038], [0.827, 7.103, 23.133], [7.544, 7.11, 21.743], [6.067, 0.111, 23.126], [4.776, 8.86, 23.49], [2.4, 9.045, 18.176], [0.828, 3.602, 23.133], [2.288, 0.103, 21.733], [4.816, 3.606, 21.538], [5.156, 3.109, 14.341], [6.162, 10.108, 16.786], [3.623, 5.293, 19.867], [6.069, 3.609, 23.126], [2.017, 7.445, 14.433], [6.145, 8.799, 19.172], [7.216, 5.36, 23.556], [3.686, 1.879, 19.882], [2.291, 3.606, 21.736], [10.032, 8.859, 23.51], [7.17, 8.356, 17.356], [7.273, 2.189, 16.449], [1.978, 1.852, 23.551], [1.104, 8.369, 16.753], [6.069, 7.11, 23.123], [9.31, 3.728, 17.515], [0.738, 5.666, 19.047], [4.829, 7.091, 19.417], [8.604, 6.368, 14.142], [6.884, 4.142, 18.013], [3.408, 1.855, 22.019], [7.219, 1.862, 23.561], [7.54, 0.112, 21.744], [5.29, 3.602, 19.421], [7.216, 8.862, 23.557], [3.407, 5.358, 22.018], [5.246, 0.094, 19.521], [2.288, 7.105, 21.731], [8.658, 8.861, 22.037], [8.858, 8.864, 20.004], [2.626, 4.852, 13.563], [3.922, 3.668, 17.825], [4.815, 0.108, 21.537], [10.036, 1.852, 23.507], [10.067, 0.099, 21.552], [9.997, 7.188, 19.484], [3.65, 3.689, 15.39], [6.172, 5.902, 15.453], [1.63, 5.808, 14.681], [10.042, 0.541, 13.191], [9.596, 7.985, 14.358], [1.85, 3.592, 11.378], [9.856, 9.669, 14.362], [3.321, 9.292, 16.0], [7.179, 1.763, 13.201], [1.424, 3.308, 18.609], [7.391, 5.698, 18.724], [1.288, 0.909, 13.527], [7.175, 7.408, 15.51], [3.452, 1.744, 16.202], [6.118, 5.473, 19.94], [7.666, 0.543, 16.553], [3.924, 0.075, 17.994], [4.498, 0.167, 16.078], [8.668, 1.472, 13.923], [2.018, 4.942, 16.163], [1.137, 9.965, 14.668]]}, "structure_after_r2SCAN": {"cell_angstrom": [10.5, 10.5, 29.0], "elements": "Si O O O O O Si O O O O O Si Si O Si O O O Si O O O Si O Si Si Si O O Si Si O Si Si Si O O O Si Si O Si O O Si O O O O O Si O Si O O O O Si O Si O Si O O O O O O O O O O O O O O O Hf Hf O O O O O Hf Hf Hf Hf O O O O O O O Hf O Hf Hf O Hf O Hf Hf O O O O O Hf O O O O O O Hf O O O Hf O O Hf Hf O Hf O O Hf O Hf Hf O Hf O O O O O O Hf Hf Al Al O O O Al O O O Al Al O O O Al O Al Al O O", "tags": "11011111001111111000010010000111011000100000100000101010101000101110011111122212122121211121221121222221222111211212211212111112221221221112221111111111111111111111", "positions_angstrom": [[0.299, 3.31, 11.173], [10.561, 5.039, 14.408], [5.498, 1.942, 8.008], [5.53, 7.075, 11.612], [9.912, 4.522, 10.604], [3.629, 7.964, 9.972], [2.533, 6.855, 9.631], [2.555, 0.584, 12.331], [8.62, 5.064, 6.909], [3.021, 6.167, 8.215], [4.975, 1.67, 12.174], [8.648, -0.023, 15.077], [5.0, 8.328, 10.723], [7.96, 3.512, 16.74], [4.551, 4.652, 11.809], [2.055, 8.606, 15.351], [7.09, 4.801, 11.228], [2.45, 4.68, 6.006], [6.457, 4.384, 8.237], [3.416, 8.642, 6.47], [3.221, 0.674, 7.648], [8.317, 6.036, 9.38], [1.993, 8.897, 7.266], [6.089, 3.212, 7.186], [1.516, 2.482, 14.384], [8.752, 9.887, 7.531], [2.376, 6.126, 6.7], [6.188, 8.374, 8.02], [5.011, 3.895, 6.183], [3.738, 1.323, 10.043], [2.927, 4.719, 11.896], [3.94, 0.651, 11.515], [9.232, 0.253, 6.231], [8.568, 5.42, 10.849], [0.139, 3.375, 14.203], [0.744, 7.982, 7.792], [3.233, 3.182, 8.001], [9.786, 8.64, 7.703], [1.09, 7.542, 9.329], [7.53, 5.58, 8.024], [8.826, 3.444, 6.81], [0.48, 1.343, 7.849], [0.002, 1.269, 6.289], [3.533, 9.895, 5.439], [2.423, 5.95, 10.972], [3.462, 3.5, 6.402], [7.404, 2.807, 6.338], [4.726, 8.61, 7.403], [8.807, 0.345, 8.85], [3.287, 2.171, 5.495], [6.531, 5.728, 13.577], [3.953, 1.818, 8.55], [5.321, 0.399, 14.488], [2.821, 0.724, 6.042], [10.191, 3.106, 12.663], [9.991, 2.781, 5.882], [4.708, 5.206, 15.772], [9.069, 2.975, 8.352], [5.904, 5.546, 12.063], [6.768, 6.92, 7.602], [9.789, 1.638, 8.909], [0.836, 6.633, 6.862], [5.752, 1.658, 13.586], [7.237, 9.408, 7.357], [4.663, 9.685, 11.516], [10.459, 1.967, 10.341], [7.764, 4.731, 15.641], [3.229, 7.18, 5.788], [1.272, 0.677, 5.528], [8.895, 6.319, 12.166], [9.456, 2.661, 14.993], [6.146, 8.601, 9.613], [1.349, 0.292, 18.307], [8.887, 5.153, 19.892], [9.459, 1.685, 19.772], [10.128, 5.195, 23.506], [2.071, 5.201, 23.546], [7.639, 3.453, 21.738], [2.811, 1.704, 18.1], [0.923, -0.055, 23.126], [8.639, 6.848, 18.067], [10.165, 3.444, 21.549], [2.072, 8.694, 23.546], [6.142, 6.58, 17.79], [4.872, 5.207, 23.487], [10.042, 10.296, 19.269], [3.503, 8.7, 22.011], [10.182, 3.55, 19.3], [2.537, 5.068, 18.142], [3.737, 8.745, 19.91], [4.874, 1.706, 23.489], [0.891, 8.54, 19.329], [10.165, 6.947, 21.55], [4.914, 6.952, 21.529], [8.716, 9.972, 17.73], [6.283, 1.668, 19.384], [8.756, 5.202, 22.034], [3.326, 6.973, 18.086], [8.755, 1.703, 22.033], [0.923, 6.947, 23.128], [7.641, 6.954, 21.738], [6.164, -0.045, 23.121], [4.872, 8.704, 23.485], [2.499, 8.899, 18.145], [0.924, 3.446, 23.128], [2.385, -0.053, 21.728], [4.912, 3.45, 21.533], [5.212, 3.015, 14.31], [6.265, 9.974, 16.762], [3.71, 5.136, 19.862], [6.165, 3.454, 23.12], [2.135, 7.361, 14.368], [6.225, 8.674, 19.174], [7.312, 5.204, 23.55], [3.765, 1.717, 19.869], [2.387, 3.45, 21.731], [10.128, 8.703, 23.505], [7.252, 8.213, 17.354], [7.386, 2.055, 16.431], [2.074, 1.696, 23.545], [1.236, 8.229, 16.695], [6.165, 6.954, 23.118], [9.382, 3.619, 17.524], [0.823, 5.506, 19.056], [4.919, 6.952, 19.417], [8.689, 6.288, 14.115], [6.949, 4.016, 17.981], [3.504, 1.699, 22.014], [7.315, 1.706, 23.556], [7.637, -0.044, 21.739], [5.368, 3.472, 19.407], [7.312, 8.706, 23.551], [3.503, 5.202, 22.013], [5.32, -0.038, 19.51], [2.384, 6.95, 21.726], [8.755, 8.705, 22.032], [8.959, 8.717, 19.995], [2.687, 4.779, 13.526], [4.0, 3.531, 17.807], [4.912, -0.047, 21.532], [10.132, 1.696, 23.502], [10.163, -0.057, 21.546], [10.081, 7.034, 19.479], [3.723, 3.577, 15.376], [6.26, 5.748, 15.379], [1.726, 5.735, 14.664], [10.165, 0.486, 13.197], [9.683, 7.902, 14.32], [1.915, 3.536, 11.337], [9.966, 9.583, 14.326], [3.448, 9.178, 15.951], [7.314, 1.741, 13.239], [1.511, 3.152, 18.593], [7.473, 5.556, 18.719], [1.403, 0.852, 13.545], [7.25, 7.263, 15.516], [3.551, 1.613, 16.181], [6.209, 5.322, 19.945], [7.77, 0.406, 16.535], [4.023, -0.068, 17.962], [4.615, 0.056, 16.041], [8.796, 1.4, 13.944], [2.107, 4.859, 16.15], [1.247, 9.876, 14.652]]}, "run_times": ["melt and quench of 2 cells with the learned potential PET-MAD, 64 runs (164 atoms): 2,243 to 5,578 s each on 4 vCPUs (AMD EPYC, Intel Xeon).", "r²SCAN relaxation, 128 runs (164 atoms): 92 to 671 s each on 16 vCPUs (AMD EPYC, Intel Xeon).", "HSE06 single point, 4 runs (164 atoms): 344 to 856 s each on 16 vCPUs (AMD EPYC, Intel Xeon)."]}